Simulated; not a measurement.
{"formula": "AgScSnTe3", "space_group": "P2_1/m", "property": "Mössbauer parameters", "of": {"nucleus": "119Sn"}, "method": {"name": "r²SCAN+rVV10", "program": "dft", "known_error": "In our tests its isomer shifts missed 27 measured ones by 0.12 mm/s on average, and its splittings were typically a quarter off, and too large for tin(II)."}, "notes": ["The parameters are for atoms at rest. Velocities are for the γ ray of 23.87 keV. The splitting has the sign of eQVzz, for the excited level's tabulated quadrupole moment Q of −132 mb (Stone, IAEA, INDC(NDS)-0833, 2021).", "The isomer shift is against CaSnO₃ or SnO₂, from the density at the nucleus by a straight line that is fitted to the measured shifts of 27 sites. How well it ranks similar crystals hasn't been tested.", "Spin–orbit coupling is left out, which can move the gradients at and beside Sn and Te. In our tests it moved some heavy elements' by next to nothing, and Bi's in Bi₂Se₃ by over half.", "The remaining notes are on the crystal's structure and ground state.", "r²SCAN+rVV10 puts Cu's and Ag's filled d levels too high, so such a compound's gap is typically 0.6 to 1.1 eV too narrow, and can close.", "With spin–orbit coupling a gap in r²SCAN+rVV10 is usually too narrow, so it needn't be nearer the real one than the gap without."], "values": {"sites": {"Sn": {"isomer_shift_mm_per_s": 3.75, "quadrupole_splitting_mm_per_s": 0.5, "Vzz_1e21_V_per_m2": -5.94, "asymmetry": 0.29, "Vzz_axis": "along b"}}}, "structure": {"cell": {"a": 8.462, "b": 4.213, "c": 9.725, "beta": 104.8}, "sites": [["Ag", "2e", 0.0829, 0.25, 0.0854], ["Sc", "2e", 0.6811, 0.25, 0.6724], ["Sn", "2e", 0.2055, 0.25, 0.7554], ["Te", "2e", 0.0932, 0.25, 0.3714], ["Te", "2e", 0.5694, 0.25, 0.3566], ["Te", "2e", 0.7211, 0.25, 0.9815]], "relaxed_in": "r²SCAN+rVV10", "starting_structure": "a calculated one from the Alexandria database"}, "ground_state": {"method": "r²SCAN+rVV10", "program": "dft", "energy_above_hull_meV_per_atom": 51, "magnetic_order": "none"}, "notes_on_the_results": {"notes": ["By Löwdin's projections, Sn's valence shell holds 1.93 s and 1.79 p electrons, of which the p orbital along the axis of Vzz holds 0.63 electrons, and the two across it 0.58 each on average. These counts move charge from anions to cations, so they compare only between sites with like neighbours, and to about 0.03 electron. In our tests an imbalance of under 0.2 electron followed the gradient poorly. In a few test crystals an s electron was worth about +3.6 mm/s of shift, and a p electron −0.4."]}, "run_times": {"this_property": ["r²SCAN+rVV10 single point with electric field gradients (12 atoms, 120 k-points): 12 s on 16 vCPUs (AMD EPYC).", "r²SCAN+rVV10 single point (12 atoms, 120 k-points): 22 s on 16 vCPUs (AMD EPYC).", "Together these used 9.1 vCPU-minutes."]}}